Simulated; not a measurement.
{"material": "amorphous Al₀.₇Be₀.₃O₁.₃₅ on 4H-SiC", "family": "amorphous insulators on GaN and silicon carbide", "design": {"channel": "4H-SiC", "host": "Al", "guest": "Be", "share": 0.3, "nitrogen": 0}, "what": "one periodic stack of amorphous Al₀.₇Be₀.₃O₁.₃₅ and 4H-SiC(0001), with two interfaces", "formula": "Al36Be15C120H24O81Si120", "method": "Quenched from the melt with the learned potential PET-MAD, and partly relaxed in r²SCAN with the channel's inner planes held. The barriers use this stack's line-up, HSE06 edges for the channel, and dielectric-dependent PBE0 edges for the vibrating glass. The channel is two mirrored halves, whose backs are capped with hydrogen and face each other across a gap.", "check_against_measurements": {"summary": "Barriers for holes were compared with 18 photoemission values from three groups, mostly of simple oxides on GaN. A change of insulator within one group's values was 0.63 eV off, against 1.03 eV for predicting no change, but among the metal oxides alone it was hardly better than predicting no change. Barriers for electrons failed the same check (1.6 eV off, no better than no change), and oxynitrides, the interface's own dipole and the other properties are unchecked.", "properties": {"barrier for holes": {"bar": "missed, with an error in a change of 0.63 eV, where 0.5 was allowed and predicting no change gives 1.03", "least_change_taken_as_resolved": "0.65 eV"}}, "failed": {"barrier for electrons": "an error in a change of 1.63 eV, against a bar of 0.50 and 1.60 for predicting no change"}}, "known_limit": "Against 12 measured cases on GaN and SiC, ten of this method's conduction edges were within about 0.8 eV, as often high as low. MgO's was about 3 eV too low, and that of an oxide of Al and Ti 1.5 eV too high. So a change in the barrier for electrons between insulators was no better than predicting none.", "caveats": ["By our own rule, a cell is partly crystallised if its cations' strongest Bragg peak is over half a perfect crystal's. Glassy ones have 0.15 to 0.4 of it, and some lie between.", "The hybrid's gaps of these glasses can miss those of real films by about 2 eV either way. Silica's is 9.9 eV against a measured 8.9 (Afanas'ev and Stesmans, 2000), and MgO's barriers on GaN are 2.3 eV for holes and 0.1 for electrons, against a measured 1.2 and 2.8 (Supardan and colleagues, 2019)."], "against_photoemission": "This very pair wasn't compared. In the check's Al₂O₃ on 4H-SiC, the insulator's conduction edge over the channel's valence edge is 0.82 eV below one group's measured value, and the barrier for holes is 0.71 eV above one group's measured value. This design may miss by another amount.", "quench_ps": 13.8, "partly_crystallised": false, "strongest_bragg_peak_of_the_cations": 0.199, "barriers_ev": {"electrons": 1.625, "holes": 2.708}, "r2scan_gap_at_one_k_point_ev": 3.147, "largest_force_left_ev_angstrom": 0.093, "structure_from_learned_potential": {"lattice_angstrom": [[9.228, 5.328, 0.0], [-9.228, 5.328, 0.0], [0.0, 0.0, 44.273]], "sites_fractional": [["Si", 0.0034, 0.5045, 0.6187], ["Si", 0.1672, 0.8351, 0.6194], ["Si", 0.0069, 0.0051, 0.619], ["Si", 0.1705, 0.3423, 0.6201], ["Si", 0.3385, 0.6734, 0.6206], ["Si", 0.3358, 0.1682, 0.6181], ["Si", 0.5033, 0.5009, 0.619], ["Si", 0.6753, 0.833, 0.6188], ["Si", 0.5103, 0.0036, 0.6203], ["Si", 0.6651, 0.3346, 0.617], ["Si", 0.8369, 0.6667, 0.6193], ["Si", 0.8353, 0.174, 0.6171], ["C", 0.17, 0.6705, 0.6054], ["C", 0.3372, 0.9999, 0.6061], ["C", 0.1699, 0.1723, 0.6054], ["C", 0.338, 0.5052, 0.6059], ["C", 0.5074, 0.8358, 0.6058], ["C", 0.4993, 0.3348, 0.6039], ["C", 0.6701, 0.6656, 0.6047], ["C", 0.8382, 0.0048, 0.6057], ["C", 0.6685, 0.1699, 0.6033], ["C", 0.8355, 0.5014, 0.6047], ["C", 0.0014, 0.8358, 0.6049], ["C", 0.0043, 0.3387, 0.6045], ["Si", 0.1673, 0.6675, 0.5624], ["Si", 0.334, 0.9995, 0.5626], ["Si", 0.167, 0.1678, 0.5623], ["Si", 0.3341, 0.501, 0.5627], ["Si", 0.5012, 0.8336, 0.5627], ["Si", 0.4995, 0.3335, 0.5616], ["Si", 0.667, 0.6662, 0.562], ["Si", 0.834, 0.0006, 0.5622], ["Si", 0.6665, 0.1669, 0.5615], ["Si", 0.8339, 0.5003, 0.562], ["Si", 0.0001, 0.8336, 0.5622], ["Si", 0.0009, 0.3346, 0.5619], ["C", 0.1667, 0.5, 0.548], ["C", 0.3333, 0.8333, 0.548], ["C", 0.1667, 1.0, 0.548], ["C", 0.3333, 0.3333, 0.548], ["C", 0.5, 0.6667, 0.548], ["C", 0.5, 0.1667, 0.548], ["C", 0.6667, 0.5, 0.548], ["C", 0.8333, 0.8333, 0.548], ["C", 0.6667, 1.0, 0.548], ["C", 0.8333, 0.3333, 0.548], ["C", 0.0, 0.6667, 0.548], ["C", 0.0, 0.1667, 0.548], ["Si", 0.1667, 0.5, 0.5052], ["Si", 0.3333, 0.8333, 0.5052], ["Si", 0.1667, 1.0, 0.5052], ["Si", 0.3333, 0.3333, 0.5052], ["Si", 0.5, 0.6667, 0.5052], ["Si", 0.5, 0.1667, 0.5052], ["Si", 0.6667, 0.5, 0.5052], ["Si", 0.8333, 0.8333, 0.5052], ["Si", 0.6667, 1.0, 0.5052], ["Si", 0.8333, 0.3333, 0.5052], ["Si", 0.0, 0.6667, 0.5052], ["Si", 0.0, 0.1667, 0.5052], ["C", 0.1667, 0.6667, 0.491], ["C", 0.3333, 0.0, 0.491], ["C", 0.1667, 0.1667, 0.491], ["C", 0.3333, 0.5, 0.491], ["C", 0.5, 0.8333, 0.491], ["C", 0.5, 0.3333, 0.491], ["C", 0.6667, 0.6667, 0.491], ["C", 0.8333, 0.0, 0.491], ["C", 0.6667, 0.1667, 0.491], ["C", 0.8333, 0.5, 0.491], ["C", 0.0, 0.8333, 0.491], ["C", 0.0, 0.3333, 0.491], ["Si", 0.1667, 0.6667, 0.4484], ["Si", 0.3333, 0.0, 0.4484], ["Si", 0.1667, 0.1667, 0.4484], ["Si", 0.3333, 0.5, 0.4484], ["Si", 0.5, 0.8333, 0.4484], ["Si", 0.5, 0.3333, 0.4484], ["Si", 0.6667, 0.6667, 0.4484], ["Si", 0.8333, 0.0, 0.4484], ["Si", 0.6667, 0.1667, 0.4484], ["Si", 0.8333, 0.5, 0.4484], ["Si", 0.0, 0.8333, 0.4484], ["Si", 0.0, 0.3333, 0.4484], ["C", 1.0, 0.5, 0.4343], ["C", 0.1667, 0.8333, 0.4343], ["C", 0.0, 0.0, 0.4343], ["C", 0.1667, 0.3333, 0.4343], ["C", 0.3333, 0.6667, 0.4343], ["C", 0.3333, 0.1667, 0.4343], ["C", 0.5, 0.5, 0.4343], ["C", 0.6667, 0.8333, 0.4343], ["C", 0.5, 1.0, 0.4343], ["C", 0.6667, 0.3333, 0.4343], ["C", 0.8333, 0.6667, 0.4343], ["C", 0.8333, 0.1667, 0.4343], ["Si", 1.0, 0.5, 0.3915], ["Si", 0.1667, 0.8333, 0.3915], ["Si", 0.0, 0.0, 0.3915], ["Si", 0.1667, 0.3333, 0.3915], ["Si", 0.3333, 0.6667, 0.3915], ["Si", 0.3333, 0.1667, 0.3915], ["Si", 0.5, 0.5, 0.3915], ["Si", 0.6667, 0.8333, 0.3915], ["Si", 0.5, 1.0, 0.3915], ["Si", 0.6667, 0.3333, 0.3915], ["Si", 0.8333, 0.6667, 0.3915], ["Si", 0.8333, 0.1667, 0.3915], ["C", 0.1667, 0.6667, 0.3772], ["C", 0.3333, 0.0, 0.3772], ["C", 0.1667, 0.1667, 0.3772], ["C", 0.3333, 0.5, 0.3772], ["C", 0.5, 0.8333, 0.3772], ["C", 0.5, 0.3333, 0.3772], ["C", 0.6667, 0.6667, 0.3772], ["C", 0.8333, 0.0, 0.3772], ["C", 0.6667, 0.1667, 0.3772], ["C", 0.8333, 0.5, 0.3772], ["C", 0.0, 0.8333, 0.3772], ["C", 0.0, 0.3333, 0.3772], ["H", 0.1667, 0.6667, 0.3531], ["H", 0.3333, 0.0, 0.3531], ["H", 0.1667, 0.1667, 0.3531], ["H", 0.3333, 0.5, 0.3531], ["H", 0.5, 0.8333, 0.3531], ["H", 0.5, 0.3333, 0.3531], ["H", 0.6667, 0.6667, 0.3531], ["H", 0.8333, 0.0, 0.3531], ["H", 0.6667, 0.1667, 0.3531], ["H", 0.8333, 0.5, 0.3531], ["H", 0.0, 0.8333, 0.3531], ["H", 0.0, 0.3333, 0.3531], ["Si", 0.9952, 0.5003, 0.0], ["Si", 0.1675, 0.8334, 0.999], ["Si", 0.9976, 0.9998, 0.998], ["Si", 0.165, 0.3392, 0.9995], ["Si", 0.3323, 0.6701, 0.0012], ["Si", 0.3295, 0.1685, 0.9991], ["Si", 0.4931, 0.5015, 0.001], ["Si", 0.6684, 0.8344, 0.9993], ["Si", 0.4995, 0.0069, 0.0004], ["Si", 0.6652, 0.336, 0.0004], ["Si", 0.8296, 0.6627, 0.0009], ["Si", 0.8326, 0.167, 0.0007], ["C", 0.1648, 0.6667, 0.0143], ["C", 0.3315, 0.0029, 0.0141], ["C", 0.1634, 0.1692, 0.0127], ["C", 0.3303, 0.5026, 0.0149], ["C", 0.5011, 0.8383, 0.0131], ["C", 0.4972, 0.3353, 0.0134], ["C", 0.6638, 0.666, 0.0144], ["C", 0.8325, 0.9996, 0.014], ["C", 0.6657, 0.1697, 0.0142], ["C", 0.8298, 0.4992, 0.0153], ["C", 0.9985, 0.8324, 0.0126], ["C", 0.9988, 0.3348, 0.014], ["Si", 0.1662, 0.6666, 0.0569], ["Si", 0.3329, 0.0005, 0.0567], ["Si", 0.1658, 0.167, 0.0562], ["Si", 0.3325, 0.5002, 0.0574], ["Si", 0.5005, 0.8346, 0.0567], ["Si", 0.4996, 0.3337, 0.0567], ["Si", 0.6663, 0.6665, 0.0571], ["Si", 0.8334, 0.9997, 0.0566], ["Si", 0.6663, 0.1671, 0.057], ["Si", 0.8327, 0.4998, 0.0574], ["Si", 0.9999, 0.8333, 0.0562], ["Si", 0.0002, 0.3337, 0.0568], ["C", 0.1667, 0.5, 0.071], ["C", 0.3333, 0.8333, 0.071], ["C", 0.1667, 1.0, 0.071], ["C", 0.3333, 0.3333, 0.071], ["C", 0.5, 0.6667, 0.071], ["C", 0.5, 0.1667, 0.071], ["C", 0.6667, 0.5, 0.071], ["C", 0.8333, 0.8333, 0.071], ["C", 0.6667, 1.0, 0.071], ["C", 0.8333, 0.3333, 0.071], ["C", 0.0, 0.6667, 0.071], ["C", 0.0, 0.1667, 0.071], ["Si", 0.1667, 0.5, 0.1137], ["Si", 0.3333, 0.8333, 0.1137], ["Si", 0.1667, 1.0, 0.1137], ["Si", 0.3333, 0.3333, 0.1137], ["Si", 0.5, 0.6667, 0.1137], ["Si", 0.5, 0.1667, 0.1137], ["Si", 0.6667, 0.5, 0.1137], ["Si", 0.8333, 0.8333, 0.1137], ["Si", 0.6667, 1.0, 0.1137], ["Si", 0.8333, 0.3333, 0.1137], ["Si", 0.0, 0.6667, 0.1137], ["Si", 0.0, 0.1667, 0.1137], ["C", 0.1667, 0.6667, 0.128], ["C", 0.3333, 0.0, 0.128], ["C", 0.1667, 0.1667, 0.128], ["C", 0.3333, 0.5, 0.128], ["C", 0.5, 0.8333, 0.128], ["C", 0.5, 0.3333, 0.128], ["C", 0.6667, 0.6667, 0.128], ["C", 0.8333, 0.0, 0.128], ["C", 0.6667, 0.1667, 0.128], ["C", 0.8333, 0.5, 0.128], ["C", 0.0, 0.8333, 0.128], ["C", 0.0, 0.3333, 0.128], ["Si", 0.1667, 0.6667, 0.1706], ["Si", 0.3333, 0.0, 0.1706], ["Si", 0.1667, 0.1667, 0.1706], ["Si", 0.3333, 0.5, 0.1706], ["Si", 0.5, 0.8333, 0.1706], ["Si", 0.5, 0.3333, 0.1706], ["Si", 0.6667, 0.6667, 0.1706], ["Si", 0.8333, 0.0, 0.1706], ["Si", 0.6667, 0.1667, 0.1706], ["Si", 0.8333, 0.5, 0.1706], ["Si", 0.0, 0.8333, 0.1706], ["Si", 0.0, 0.3333, 0.1706], ["C", 1.0, 0.5, 0.1847], ["C", 0.1667, 0.8333, 0.1847], ["C", 0.0, 0.0, 0.1847], ["C", 0.1667, 0.3333, 0.1847], ["C", 0.3333, 0.6667, 0.1847], ["C", 0.3333, 0.1667, 0.1847], ["C", 0.5, 0.5, 0.1847], ["C", 0.6667, 0.8333, 0.1847], ["C", 0.5, 1.0, 0.1847], ["C", 0.6667, 0.3333, 0.1847], ["C", 0.8333, 0.6667, 0.1847], ["C", 0.8333, 0.1667, 0.1847], ["Si", 1.0, 0.5, 0.2275], ["Si", 0.1667, 0.8333, 0.2275], ["Si", 0.0, 0.0, 0.2275], ["Si", 0.1667, 0.3333, 0.2275], ["Si", 0.3333, 0.6667, 0.2275], ["Si", 0.3333, 0.1667, 0.2275], ["Si", 0.5, 0.5, 0.2275], ["Si", 0.6667, 0.8333, 0.2275], ["Si", 0.5, 1.0, 0.2275], ["Si", 0.6667, 0.3333, 0.2275], ["Si", 0.8333, 0.6667, 0.2275], ["Si", 0.8333, 0.1667, 0.2275], ["C", 0.1667, 0.6667, 0.2417], ["C", 0.3333, 0.0, 0.2417], ["C", 0.1667, 0.1667, 0.2417], ["C", 0.3333, 0.5, 0.2417], ["C", 0.5, 0.8333, 0.2417], ["C", 0.5, 0.3333, 0.2417], ["C", 0.6667, 0.6667, 0.2417], ["C", 0.8333, 0.0, 0.2417], ["C", 0.6667, 0.1667, 0.2417], ["C", 0.8333, 0.5, 0.2417], ["C", 0.0, 0.8333, 0.2417], ["C", 0.0, 0.3333, 0.2417], ["H", 0.1667, 0.6667, 0.2659], ["H", 0.3333, 0.0, 0.2659], ["H", 0.1667, 0.1667, 0.2659], ["H", 0.3333, 0.5, 0.2659], ["H", 0.5, 0.8333, 0.2659], ["H", 0.5, 0.3333, 0.2659], ["H", 0.6667, 0.6667, 0.2659], ["H", 0.8333, 0.0, 0.2659], ["H", 0.6667, 0.1667, 0.2659], ["H", 0.8333, 0.5, 0.2659], ["H", 0.0, 0.8333, 0.2659], ["H", 0.0, 0.3333, 0.2659], ["O", 0.4497, 0.5821, 0.8588], ["O", 0.1846, 0.3694, 0.8594], ["O", 0.0128, 0.0251, 0.7352], ["O", 0.6842, 0.8093, 0.8644], ["O", 0.3527, 0.3211, 0.7077], ["O", 0.2581, 0.521, 0.7097], ["O", 0.3911, 0.7955, 0.8504], ["Al", 0.4555, 0.5023, 0.7977], ["Al", 0.1571, 0.2007, 0.8717], ["O", 0.2656, 0.8202, 0.8009], ["Al", 0.8447, 0.6614, 0.8993], ["O", 0.8412, 0.012, 0.9135], ["Al", 0.6535, 0.6527, 0.9486], ["O", 0.8291, 0.9506, 0.8008], ["O", 0.8195, 0.3237, 0.6988], ["O", 0.8333, 0.1956, 0.6541], ["Al", 0.2096, 0.1524, 0.7301], ["O", 0.5803, 0.6917, 0.8067], ["O", 0.2337, 0.0232, 0.7054], ["Be", 0.9311, 0.952, 0.9314], ["Al", 0.4495, 0.2415, 0.7817], ["Al", 0.5405, 0.7734, 0.8377], ["Al", 0.7163, 0.0251, 0.7865], ["Al", 0.7584, 0.2482, 0.7542], ["O", 0.7115, 0.8199, 0.6552], ["Be", 0.3106, 0.5027, 0.877], ["O", 0.9651, 0.309, 0.9095], ["Be", 0.0027, 0.6726, 0.6705], ["O", 0.8116, 0.3654, 0.8554], ["O", 0.0718, 0.4861, 0.8209], ["O", 0.6434, 0.3227, 0.6538], ["O", 0.3274, 0.8235, 0.7166], ["O", 0.0434, 0.2552, 0.7018], ["O", 0.1456, 0.8345, 0.657], ["Al", 0.4135, 0.0408, 0.7244], ["Be", 0.4095, 0.8959, 0.878], ["Al", 0.8164, 0.1488, 0.927], ["Be", 0.2984, 0.1853, 0.9298], ["Al", 0.6096, 0.5984, 0.872], ["O", 0.2846, 0.1646, 0.8565], ["O", 0.4927, 0.0138, 0.962], ["O", 0.3382, 0.1764, 0.9627], ["Be", 0.9353, 0.13, 0.7238], ["O", 0.398, 0.0924, 0.8075], ["O", 0.5717, 0.3911, 0.866], ["Al", 0.9946, 0.0569, 0.8169], ["Al", 0.8626, 0.9411, 0.6788], ["O", 0.1758, 0.2052, 0.9121], ["Al", 0.2172, 0.9459, 0.7843], ["O", 0.8603, 0.5169, 0.9135], ["O", 0.9974, 0.9965, 0.9617], ["O", 0.5186, 0.4957, 0.6565], ["O", 0.1304, 0.0172, 0.8069], ["Al", 0.2041, 0.629, 0.7986], ["Be", 0.207, 0.004, 0.6719], ["Al", 0.4277, 0.9527, 0.8258], ["O", 0.3438, 0.2984, 0.8019], ["O", 0.8303, 0.1637, 0.9647], ["O", 0.4814, 0.5205, 0.963], ["O", 0.293, 0.5025, 0.913], ["Be", 0.3392, 0.5352, 0.948], ["O", 0.2914, 0.5191, 0.7997], ["O", 0.5235, 0.1835, 0.699], ["O", 0.7671, 0.2234, 0.7954], ["Al", 0.849, 0.9252, 0.8802], ["O", 0.003, 0.5116, 0.6565], ["Al", 0.8104, 0.4775, 0.7123], ["O", 0.5439, 0.0201, 0.6562], ["O", 0.7934, 0.635, 0.861], ["O", 0.3414, 0.6894, 0.6566], ["Al", 0.1341, 0.3428, 0.9237], ["O", 0.4493, 0.5232, 0.7552], ["Al", 0.3384, 0.834, 0.9458], ["O", 0.9895, 0.6403, 0.7065], ["Al", 0.8854, 0.3755, 0.8182], ["Al", 0.452, 0.2032, 0.8727], ["Al", 0.4839, 0.3124, 0.6799], ["O", 0.5455, 0.7158, 0.7011], ["O", 0.8137, 0.7946, 0.7071], ["O", 0.1862, 0.3759, 0.9624], ["O", 0.6681, 0.3383, 0.9624], ["O", 0.6641, 0.8743, 0.7599], ["O", 0.3774, 0.8565, 0.9096], ["Al", 0.5497, 0.1819, 0.9389], ["Al", 0.7376, 0.516, 0.7769], ["O", 0.6746, 0.8154, 0.9626], ["Be", 0.4949, 0.4339, 0.7339], ["O", 0.582, 0.9445, 0.8145], ["O", 0.971, 0.499, 0.9642], ["O", 0.6938, 0.2029, 0.9135], ["O", 0.8453, 0.51, 0.8077], ["Al", 0.7211, 0.472, 0.8391], ["O", 0.8214, 0.4407, 0.7506], ["O", 0.4282, 0.1896, 0.9125], ["O", 0.6629, 0.6201, 0.9109], ["O", 0.6055, 0.4665, 0.8077], ["O", 0.8444, 0.66, 0.657], ["O", 0.4626, 0.0489, 0.862], ["O", 0.1737, 0.5956, 0.7584], ["O", 0.3408, 0.6768, 0.9631], ["O", 0.0185, 0.0067, 0.6568], ["Al", 0.1456, 0.7126, 0.7331], ["O", 0.9876, 0.0589, 0.8574], ["O", 0.5828, 0.0947, 0.7483], ["O", 0.9335, 0.849, 0.905], ["O", 0.7951, 0.7059, 0.7663], ["O", 0.6477, 0.4922, 0.7037], ["O", 0.0464, 0.2372, 0.8065], ["O", 0.7913, 0.0197, 0.7034], ["Al", 0.6783, 0.8545, 0.7227], ["Be", 0.1556, 0.3936, 0.8231], ["Al", 0.665, 0.1866, 0.6754], ["Al", 0.6632, 0.6448, 0.6807], ["Al", 0.8385, 0.3616, 0.8942], ["Be", 0.2129, 0.3676, 0.6935], ["O", 0.0927, 0.8213, 0.7549], ["Al", 0.9367, 0.8333, 0.7416], ["Be", 0.8398, 0.4994, 0.95], ["O", 0.8018, 0.6315, 0.9631], ["Be", 0.0363, 0.2359, 0.7713], ["Be", 0.2838, 0.154, 0.8211], ["O", 0.3316, 0.1638, 0.6553], ["O", 0.8869, 0.1803, 0.7535], ["O", 0.1602, 0.3638, 0.6566], ["O", 0.1896, 0.8324, 0.9627], ["Al", 0.3717, 0.6978, 0.695], ["Al", 0.2676, 0.4868, 0.7504], ["O", 0.1756, 0.2917, 0.7524], ["Al", 0.9781, 0.3394, 0.6763], ["O", 0.3204, 0.0985, 0.7555], ["O", 0.5651, 0.3684, 0.7557], ["Be", 0.7122, 0.7888, 0.785]]}, "structure_after_r2scan": {"lattice_angstrom": [[9.228, 5.328, 0.0], [-9.228, 5.328, 0.0], [0.0, 0.0, 44.273]], "sites_fractional": [["Si", 0.0022, 0.5011, 0.6186], ["Si", 0.1663, 0.8325, 0.6192], ["Si", 0.0042, 0.0025, 0.6191], ["Si", 0.1687, 0.3388, 0.62], ["Si", 0.3373, 0.6701, 0.6208], ["Si", 0.3347, 0.1652, 0.6183], ["Si", 0.5026, 0.4978, 0.6192], ["Si", 0.6735, 0.8298, 0.619], ["Si", 0.5088, 0.0005, 0.6201], ["Si", 0.6642, 0.3316, 0.6171], ["Si", 0.8361, 0.6644, 0.6193], ["Si", 0.8334, 0.1699, 0.6168], ["C", 0.1691, 0.6677, 0.6054], ["C", 0.3362, 0.9977, 0.6059], ["C", 0.169, 0.1698, 0.6056], ["C", 0.337, 0.5023, 0.6061], ["C", 0.5057, 0.8327, 0.6058], ["C", 0.4985, 0.3321, 0.604], ["C", 0.6689, 0.663, 0.6047], ["C", 0.8359, 0.0015, 0.6054], ["C", 0.6674, 0.1674, 0.6032], ["C", 0.8344, 0.4988, 0.6047], ["C", 0.0006, 0.8337, 0.6049], ["C", 0.0026, 0.3354, 0.6043], ["Si", 0.1672, 0.667, 0.5625], ["Si", 0.3339, 0.9991, 0.5626], ["Si", 0.1669, 0.1675, 0.5625], ["Si", 0.3341, 0.5004, 0.5628], ["Si", 0.5011, 0.8331, 0.5628], ["Si", 0.4992, 0.3331, 0.5617], ["Si", 0.6668, 0.6656, 0.5621], ["Si", 0.8335, 0.0, 0.5622], ["Si", 0.6664, 0.1666, 0.5615], ["Si", 0.8336, 0.4999, 0.5621], ["Si", 0.9998, 0.8332, 0.5623], ["Si", 0.0007, 0.3341, 0.5619], ["C", 0.1667, 0.5, 0.548], ["C", 0.3333, 0.8333, 0.548], ["C", 0.1667, 1.0, 0.548], ["C", 0.3333, 0.3333, 0.548], ["C", 0.5, 0.6667, 0.548], ["C", 0.5, 0.1667, 0.548], ["C", 0.6667, 0.5, 0.548], ["C", 0.8333, 0.8333, 0.548], ["C", 0.6667, 1.0, 0.548], ["C", 0.8333, 0.3333, 0.548], ["C", 0.0, 0.6667, 0.548], ["C", 0.0, 0.1667, 0.548], ["Si", 0.1667, 0.5, 0.5052], ["Si", 0.3333, 0.8333, 0.5052], ["Si", 0.1667, 1.0, 0.5052], ["Si", 0.3333, 0.3333, 0.5052], ["Si", 0.5, 0.6667, 0.5052], ["Si", 0.5, 0.1667, 0.5052], ["Si", 0.6667, 0.5, 0.5052], ["Si", 0.8333, 0.8333, 0.5052], ["Si", 0.6667, 1.0, 0.5052], ["Si", 0.8333, 0.3333, 0.5052], ["Si", 0.0, 0.6667, 0.5052], ["Si", 0.0, 0.1667, 0.5052], ["C", 0.1667, 0.6667, 0.491], ["C", 0.3333, 0.0, 0.491], ["C", 0.1667, 0.1667, 0.491], ["C", 0.3333, 0.5, 0.491], ["C", 0.5, 0.8333, 0.491], ["C", 0.5, 0.3333, 0.491], ["C", 0.6667, 0.6667, 0.491], ["C", 0.8333, 0.0, 0.491], ["C", 0.6667, 0.1667, 0.491], ["C", 0.8333, 0.5, 0.491], ["C", 0.0, 0.8333, 0.491], ["C", 0.0, 0.3333, 0.491], ["Si", 0.1667, 0.6667, 0.4484], ["Si", 0.3333, 0.0, 0.4484], ["Si", 0.1667, 0.1667, 0.4484], ["Si", 0.3333, 0.5, 0.4484], ["Si", 0.5, 0.8333, 0.4484], ["Si", 0.5, 0.3333, 0.4484], ["Si", 0.6667, 0.6667, 0.4484], ["Si", 0.8333, 0.0, 0.4484], ["Si", 0.6667, 0.1667, 0.4484], ["Si", 0.8333, 0.5, 0.4484], ["Si", 0.0, 0.8333, 0.4484], ["Si", 0.0, 0.3333, 0.4484], ["C", 1.0, 0.5, 0.4343], ["C", 0.1667, 0.8333, 0.4343], ["C", 0.0, 0.0, 0.4343], ["C", 0.1667, 0.3333, 0.4343], ["C", 0.3333, 0.6667, 0.4343], ["C", 0.3333, 0.1667, 0.4343], ["C", 0.5, 0.5, 0.4343], ["C", 0.6667, 0.8333, 0.4343], ["C", 0.5, 1.0, 0.4343], ["C", 0.6667, 0.3333, 0.4343], ["C", 0.8333, 0.6667, 0.4343], ["C", 0.8333, 0.1667, 0.4343], ["Si", 1.0, 0.5, 0.3915], ["Si", 0.1667, 0.8333, 0.3915], ["Si", 0.0, 0.0, 0.3915], ["Si", 0.1667, 0.3333, 0.3915], ["Si", 0.3333, 0.6667, 0.3915], ["Si", 0.3333, 0.1667, 0.3915], ["Si", 0.5, 0.5, 0.3915], ["Si", 0.6667, 0.8333, 0.3915], ["Si", 0.5, 1.0, 0.3915], ["Si", 0.6667, 0.3333, 0.3915], ["Si", 0.8333, 0.6667, 0.3915], ["Si", 0.8333, 0.1667, 0.3915], ["C", 0.1667, 0.6667, 0.3772], ["C", 0.3333, 0.0, 0.3772], ["C", 0.1667, 0.1667, 0.3772], ["C", 0.3333, 0.5, 0.3772], ["C", 0.5, 0.8333, 0.3772], ["C", 0.5, 0.3333, 0.3772], ["C", 0.6667, 0.6667, 0.3772], ["C", 0.8333, 0.0, 0.3772], ["C", 0.6667, 0.1667, 0.3772], ["C", 0.8333, 0.5, 0.3772], ["C", 0.0, 0.8333, 0.3772], ["C", 0.0, 0.3333, 0.3772], ["H", 0.1667, 0.6667, 0.3531], ["H", 0.3333, 0.0, 0.3531], ["H", 0.1667, 0.1667, 0.3531], ["H", 0.3333, 0.5, 0.3531], ["H", 0.5, 0.8333, 0.3531], ["H", 0.5, 0.3333, 0.3531], ["H", 0.6667, 0.6667, 0.3531], ["H", 0.8333, 0.0, 0.3531], ["H", 0.6667, 0.1667, 0.3531], ["H", 0.8333, 0.5, 0.3531], ["H", 0.0, 0.8333, 0.3531], ["H", 0.0, 0.3333, 0.3531], ["Si", 0.9946, 0.4985, 0.0], ["Si", 0.1672, 0.8317, 0.9991], ["Si", 0.9975, 0.998, 0.9981], ["Si", 0.1642, 0.3366, 0.9996], ["Si", 0.3312, 0.6674, 0.0011], ["Si", 0.3298, 0.1665, 0.9992], ["Si", 0.4926, 0.4995, 0.001], ["Si", 0.6681, 0.8324, 0.9993], ["Si", 0.4987, 0.0038, 0.0006], ["Si", 0.6647, 0.3334, 0.0005], ["Si", 0.8289, 0.6606, 0.0008], ["Si", 0.832, 0.1645, 0.0007], ["C", 0.1642, 0.6647, 0.0144], ["C", 0.3313, 0.0011, 0.0143], ["C", 0.1636, 0.1674, 0.0127], ["C", 0.3296, 0.5005, 0.0149], ["C", 0.5005, 0.8356, 0.0132], ["C", 0.4971, 0.3338, 0.0135], ["C", 0.6634, 0.6643, 0.0145], ["C", 0.8323, 0.9979, 0.0141], ["C", 0.6653, 0.1672, 0.0142], ["C", 0.8293, 0.4976, 0.0154], ["C", 0.9981, 0.8306, 0.0126], ["C", 0.9981, 0.3329, 0.014], ["Si", 0.166, 0.6661, 0.0568], ["Si", 0.3328, 0.0002, 0.0567], ["Si", 0.1657, 0.1667, 0.0561], ["Si", 0.3323, 0.4999, 0.0573], ["Si", 0.5004, 0.8342, 0.0566], ["Si", 0.4996, 0.3335, 0.0566], ["Si", 0.6663, 0.6662, 0.057], ["Si", 0.8333, 0.9992, 0.0566], ["Si", 0.6662, 0.1667, 0.0569], ["Si", 0.8325, 0.4994, 0.0573], ["Si", 0.9997, 0.8327, 0.0561], ["Si", 0.0, 0.3333, 0.0567], ["C", 0.1667, 0.5, 0.071], ["C", 0.3333, 0.8333, 0.071], ["C", 0.1667, 1.0, 0.071], ["C", 0.3333, 0.3333, 0.071], ["C", 0.5, 0.6667, 0.071], ["C", 0.5, 0.1667, 0.071], ["C", 0.6667, 0.5, 0.071], ["C", 0.8333, 0.8333, 0.071], ["C", 0.6667, 1.0, 0.071], ["C", 0.8333, 0.3333, 0.071], ["C", 0.0, 0.6667, 0.071], ["C", 0.0, 0.1667, 0.071], ["Si", 0.1667, 0.5, 0.1137], ["Si", 0.3333, 0.8333, 0.1137], ["Si", 0.1667, 1.0, 0.1137], ["Si", 0.3333, 0.3333, 0.1137], ["Si", 0.5, 0.6667, 0.1137], ["Si", 0.5, 0.1667, 0.1137], ["Si", 0.6667, 0.5, 0.1137], ["Si", 0.8333, 0.8333, 0.1137], ["Si", 0.6667, 1.0, 0.1137], ["Si", 0.8333, 0.3333, 0.1137], ["Si", 0.0, 0.6667, 0.1137], ["Si", 0.0, 0.1667, 0.1137], ["C", 0.1667, 0.6667, 0.128], ["C", 0.3333, 0.0, 0.128], ["C", 0.1667, 0.1667, 0.128], ["C", 0.3333, 0.5, 0.128], ["C", 0.5, 0.8333, 0.128], ["C", 0.5, 0.3333, 0.128], ["C", 0.6667, 0.6667, 0.128], ["C", 0.8333, 0.0, 0.128], ["C", 0.6667, 0.1667, 0.128], ["C", 0.8333, 0.5, 0.128], ["C", 0.0, 0.8333, 0.128], ["C", 0.0, 0.3333, 0.128], ["Si", 0.1667, 0.6667, 0.1706], ["Si", 0.3333, 0.0, 0.1706], ["Si", 0.1667, 0.1667, 0.1706], ["Si", 0.3333, 0.5, 0.1706], ["Si", 0.5, 0.8333, 0.1706], ["Si", 0.5, 0.3333, 0.1706], ["Si", 0.6667, 0.6667, 0.1706], ["Si", 0.8333, 0.0, 0.1706], ["Si", 0.6667, 0.1667, 0.1706], ["Si", 0.8333, 0.5, 0.1706], ["Si", 0.0, 0.8333, 0.1706], ["Si", 0.0, 0.3333, 0.1706], ["C", 1.0, 0.5, 0.1847], ["C", 0.1667, 0.8333, 0.1847], ["C", 0.0, 0.0, 0.1847], ["C", 0.1667, 0.3333, 0.1847], ["C", 0.3333, 0.6667, 0.1847], ["C", 0.3333, 0.1667, 0.1847], ["C", 0.5, 0.5, 0.1847], ["C", 0.6667, 0.8333, 0.1847], ["C", 0.5, 1.0, 0.1847], ["C", 0.6667, 0.3333, 0.1847], ["C", 0.8333, 0.6667, 0.1847], ["C", 0.8333, 0.1667, 0.1847], ["Si", 1.0, 0.5, 0.2275], ["Si", 0.1667, 0.8333, 0.2275], ["Si", 0.0, 0.0, 0.2275], ["Si", 0.1667, 0.3333, 0.2275], ["Si", 0.3333, 0.6667, 0.2275], ["Si", 0.3333, 0.1667, 0.2275], ["Si", 0.5, 0.5, 0.2275], ["Si", 0.6667, 0.8333, 0.2275], ["Si", 0.5, 1.0, 0.2275], ["Si", 0.6667, 0.3333, 0.2275], ["Si", 0.8333, 0.6667, 0.2275], ["Si", 0.8333, 0.1667, 0.2275], ["C", 0.1667, 0.6667, 0.2417], ["C", 0.3333, 0.0, 0.2417], ["C", 0.1667, 0.1667, 0.2417], ["C", 0.3333, 0.5, 0.2417], ["C", 0.5, 0.8333, 0.2417], ["C", 0.5, 0.3333, 0.2417], ["C", 0.6667, 0.6667, 0.2417], ["C", 0.8333, 0.0, 0.2417], ["C", 0.6667, 0.1667, 0.2417], ["C", 0.8333, 0.5, 0.2417], ["C", 0.0, 0.8333, 0.2417], ["C", 0.0, 0.3333, 0.2417], ["H", 0.1667, 0.6667, 0.2659], ["H", 0.3333, 0.0, 0.2659], ["H", 0.1667, 0.1667, 0.2659], ["H", 0.3333, 0.5, 0.2659], ["H", 0.5, 0.8333, 0.2659], ["H", 0.5, 0.3333, 0.2659], ["H", 0.6667, 0.6667, 0.2659], ["H", 0.8333, 0.0, 0.2659], ["H", 0.6667, 0.1667, 0.2659], ["H", 0.8333, 0.5, 0.2659], ["H", 0.0, 0.8333, 0.2659], ["H", 0.0, 0.3333, 0.2659], ["O", 0.4487, 0.5714, 0.8588], ["O", 0.1847, 0.3575, 0.8595], ["O", 0.0136, 0.0155, 0.7344], ["O", 0.6837, 0.7996, 0.8645], ["O", 0.3587, 0.3093, 0.7091], ["O", 0.2585, 0.511, 0.7098], ["O", 0.3907, 0.7853, 0.8511], ["Al", 0.4575, 0.4928, 0.7979], ["Al", 0.1568, 0.1891, 0.8719], ["O", 0.2633, 0.8053, 0.8014], ["Al", 0.8426, 0.6518, 0.9001], ["O", 0.8415, 0.0044, 0.9135], ["Al", 0.6519, 0.6495, 0.9485], ["O", 0.8285, 0.9388, 0.801], ["O", 0.8182, 0.3171, 0.6985], ["O", 0.83, 0.1898, 0.6538], ["Al", 0.2108, 0.142, 0.7299], ["O", 0.5757, 0.6846, 0.8063], ["O", 0.2377, 0.0128, 0.7056], ["Be", 0.9324, 0.9462, 0.9317], ["Al", 0.4484, 0.2231, 0.781], ["Al", 0.5399, 0.764, 0.838], ["Al", 0.717, 0.0144, 0.7873], ["Al", 0.7573, 0.2382, 0.7551], ["O", 0.7084, 0.8138, 0.6552], ["Be", 0.3095, 0.4922, 0.8769], ["O", 0.9629, 0.2998, 0.9099], ["Be", 0.0017, 0.6661, 0.6706], ["O", 0.8115, 0.3556, 0.856], ["O", 0.0712, 0.472, 0.8211], ["O", 0.6417, 0.3161, 0.6539], ["O", 0.3278, 0.8126, 0.7169], ["O", 0.0383, 0.2488, 0.7018], ["O", 0.1476, 0.8312, 0.6569], ["Al", 0.4136, 0.0319, 0.7245], ["Be", 0.4076, 0.8873, 0.8781], ["Al", 0.8135, 0.1389, 0.9272], ["Be", 0.2985, 0.1786, 0.93], ["Al", 0.6094, 0.5897, 0.8718], ["O", 0.2849, 0.1543, 0.8566], ["O", 0.492, 0.0087, 0.9622], ["O", 0.3422, 0.1736, 0.9627], ["Be", 0.933, 0.1216, 0.7236], ["O", 0.3966, 0.077, 0.8074], ["O", 0.5729, 0.382, 0.8662], ["Al", 0.9937, 0.0424, 0.8172], ["Al", 0.8589, 0.9333, 0.6788], ["O", 0.1752, 0.1966, 0.9124], ["Al", 0.2157, 0.9315, 0.7847], ["O", 0.8548, 0.5055, 0.914], ["O", 0.9993, 0.995, 0.9619], ["O", 0.5194, 0.49, 0.6567], ["O", 0.131, 0.0052, 0.8072], ["Al", 0.2026, 0.6144, 0.7986], ["Be", 0.2228, 0.9974, 0.6721], ["Al", 0.4269, 0.9404, 0.8261], ["O", 0.3521, 0.2878, 0.8021], ["O", 0.8294, 0.1577, 0.9648], ["O", 0.4803, 0.5183, 0.9631], ["O", 0.2914, 0.4948, 0.9129], ["Be", 0.337, 0.5304, 0.948], ["O", 0.2888, 0.5029, 0.7995], ["O", 0.5242, 0.175, 0.6992], ["O", 0.7672, 0.2116, 0.7961], ["Al", 0.8482, 0.9147, 0.8805], ["O", 0.0012, 0.5067, 0.6564], ["Al", 0.8113, 0.4696, 0.7129], ["O", 0.541, 0.0148, 0.656], ["O", 0.7948, 0.6268, 0.8617], ["O", 0.3403, 0.6823, 0.6568], ["Al", 0.133, 0.3346, 0.9237], ["O", 0.4501, 0.5126, 0.7554], ["Al", 0.3369, 0.8299, 0.946], ["O", 0.9902, 0.633, 0.7067], ["Al", 0.8845, 0.3637, 0.8189], ["Al", 0.4529, 0.1944, 0.8728], ["Al", 0.4875, 0.3066, 0.6804], ["O", 0.5447, 0.7058, 0.7014], ["O", 0.8126, 0.7866, 0.7071], ["O", 0.1853, 0.3716, 0.9624], ["O", 0.668, 0.3338, 0.9625], ["O", 0.6621, 0.8655, 0.7602], ["O", 0.3723, 0.8511, 0.9097], ["Al", 0.5473, 0.1763, 0.9394], ["Al", 0.7384, 0.5082, 0.7777], ["O", 0.6748, 0.8124, 0.9627], ["Be", 0.4931, 0.4207, 0.7348], ["O", 0.5829, 0.9357, 0.8153], ["O", 0.9702, 0.4965, 0.9643], ["O", 0.6905, 0.193, 0.9139], ["O", 0.8458, 0.498, 0.808], ["Al", 0.7234, 0.4648, 0.8395], ["O", 0.8226, 0.431, 0.751], ["O", 0.4271, 0.1825, 0.9125], ["O", 0.6604, 0.6122, 0.911], ["O", 0.6133, 0.4721, 0.809], ["O", 0.8438, 0.6565, 0.6571], ["O", 0.4616, 0.0394, 0.862], ["O", 0.1733, 0.5839, 0.7584], ["O", 0.339, 0.6727, 0.9631], ["O", 0.0109, 0.005, 0.6564], ["Al", 0.1464, 0.7025, 0.7333], ["O", 0.988, 0.0465, 0.8578], ["O", 0.5798, 0.0881, 0.7491], ["O", 0.9316, 0.8395, 0.9059], ["O", 0.7951, 0.6972, 0.7661], ["O", 0.6503, 0.4837, 0.7037], ["O", 0.0475, 0.2228, 0.8066], ["O", 0.7879, 0.0105, 0.7039], ["Al", 0.6765, 0.8442, 0.7231], ["Be", 0.1551, 0.3797, 0.8231], ["Al", 0.6636, 0.1797, 0.6752], ["Al", 0.6649, 0.6368, 0.6807], ["Al", 0.8357, 0.3517, 0.8948], ["Be", 0.2027, 0.3608, 0.6929], ["O", 0.0917, 0.8098, 0.7551], ["Al", 0.937, 0.8239, 0.7414], ["Be", 0.8356, 0.4906, 0.9503], ["O", 0.7984, 0.6263, 0.9632], ["Be", 0.0361, 0.2233, 0.7714], ["Be", 0.2854, 0.1429, 0.8212], ["O", 0.3331, 0.1578, 0.6557], ["O", 0.8859, 0.1698, 0.7539], ["O", 0.1553, 0.3574, 0.6565], ["O", 0.1904, 0.8306, 0.9631], ["Al", 0.3717, 0.6877, 0.6951], ["Al", 0.2687, 0.4755, 0.7507], ["O", 0.1746, 0.2801, 0.7522], ["Al", 0.9736, 0.3323, 0.6759], ["O", 0.3175, 0.0848, 0.7556], ["O", 0.5674, 0.3592, 0.7571], ["Be", 0.7097, 0.7785, 0.785]]}, "definitions": "The barrier for holes is the channel's valence edge less the insulator's, and that for electrons is the insulator's conduction edge less the channel's. By our own rule, the glass's valence edge passes over one filled level for every 20 anions, which in oxides usually puts it 0.2 to 0.7 eV under the highest, and with nitrogen can put it further. Its conduction edge passes over up to as many empty levels that are spread over fewer than ten atoms.", "run_times": ["r²SCAN and HSE06 on the channel's crystal (8 atoms): 8 s on 16 vCPUs (Intel Xeon).", "melt, quench and vibrations of the glass with PET-MAD, 6 runs (134 atoms): 1,750 to 2,989 s each on 4 vCPUs (AMD EPYC, Intel Xeon).", "r²SCAN relaxation of the glass in the DFT code, 6 runs (134 atoms): 201 to 443 s each on 16 vCPUs (AMD EPYC, Intel Xeon).", "levels of the glass in the DFT code, once with HSE06 and twice with dielectric-dependent PBE0, 6 runs (134 atoms): 182 to 799 s each on 16 vCPUs (AMD EPYC, Intel Xeon).", "melt and quench of the insulator on the channel with PET-MAD, 10 runs (300 atoms): 717 to 1,975 s each on 16 vCPUs (AMD EPYC, Intel Xeon).", "r²SCAN relaxation of the stack in the DFT code, 10 runs (396 atoms): 125 to 589 s each on 16 vCPUs (AMD EPYC, Intel Xeon)."]}